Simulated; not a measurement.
{"formula": "Hf4MnPd", "space_group": "P4/mmm", "property": "optical response and colour of a metal", "method": {"name": "r²SCAN", "program": "dft", "known_error": "In our tests on 21 metals, its reflectance near 633 nm missed the measured one by 4 percentage points in the median, but by 19 to 28 in copper, TiN and AuAl₂, and in an earlier test by 38 in VN."}, "notes": ["The spectrum is that of independent particles, without local fields or spin–orbit coupling. The free electrons' damping isn't calculated, but taken as 0.1 eV. The transitions between bands are smeared by 0.1 eV, and their lifetimes, which would smooth peaks and dips, are left out.", "A reflectance is a flat surface's at normal incidence, and the colour is that of its mirror reflection in daylight. They and ε are means over polarisations. The film is free-standing and has that mean ε, and the sunlight is AM1.5G. The sphere is far smaller than the wavelength, and a value for a range is a mean over photon energy. The dip is the lowest clear local minimum from 390 to 750 nm, and its place is only rough.", "These are the figures of the magnetic order that is given, and can change much with that order. The plasma energy and colour can be far off if the moments are false.", "The lowest plasmon is taken as the first energy at which ε₁ rises through zero with an ε₂ under 2, or under 5 if that zero is sharp. The strongest peak of energy loss can lie far higher. Over 8 eV ε₁ often grazes zero, so the plasmon can be many eV wide, and another zero could have counted. Its energy hasn't been tested against measurement.", "The remaining notes are on the crystal's structure and ground state.", "r²SCAN can give a metal moments that are too large, or that the real one lacks, and can choose the wrong order."], "values": {"unscreened_plasma_energy_of_free_electrons_eV": 3.79, "least_unscreened_plasma_energy_over_polarisations_eV": 2.93, "polarisation_of_plasmon_and_onset": "across c", "lowest_plasmon_eV": 16.04, "interband_onset_eV": null, "reflectance_percent": {"450 nm": 48, "550 nm": 56, "633 nm": 56, "650 nm": 56}, "permittivity_at_633_nm": {"ε1": -1.2, "ε2": 22}, "dip_in_reflectance": {"wavelength_nm": 450, "reflectance_percent": 48}, "interband_ε2": {"0.5 eV": 65, "0.75 eV": 44, "1 eV": 36, "1.25 eV": 32, "1.5 eV": 24, "2 eV": 21, "3 eV": 15, "5 eV": 9.4}, "plasmonic_quality_−ε1/ε2_at_633_nm": 0.06, "colour_CIELAB": {"L*": 79, "a*": -1, "b*": 7, "C*": 7}, "sunlight_absorbed_by_an_opaque_piece_percent": 42, "daylight_through_a_10_nm_film_percent": 23, "width_of_hyperbolic_range_eV": 0.0, "absorption_of_a_small_sphere_in_water_um2_per_um3": {"400 to 700 nm": 15, "700 to 1350 nm": 5.1}, "mean_interband_ε2_from_800_to_2500_nm": 37}, "structure": {"cell": {"a": 3.211, "c": 11.39}, "sites": [["Hf", "2g", 0, 0, 0.3458], ["Hf", "2h", 0.5, 0.5, 0.1645], ["Mn", "1a", 0, 0, 0], ["Pd", "1d", 0.5, 0.5, 0.5]], "relaxed_in": "r²SCAN", "starting_structure": "a calculated one from the Alexandria database"}, "ground_state": {"method": "r²SCAN", "program": "dft", "energy_above_hull_meV_per_atom": 58, "magnetic_order": "ferromagnetic"}, "notes_on_the_results": {"notes": ["The free electrons' plasma energy is 3.79 eV (4.2 across c and 2.9 along c). The plasmon is given for light polarised across c, where the crystal conducts best. That polarisation's ε₁ first rises through zero at 0.99 eV, but with an ε₂ of 33 that is too damped to count as a plasmon. The lowest zero that is sharp, or has little loss, is the plasmon at 16.04 eV.", "For light polarised across c, the ε₂ of the transitions between bands is already over 1 at 0.3 eV, the lowest energy that is looked at, so no onset is given. A clear window, in which it stays under 1 just above the plasmon, is looked for only where the plasmon lies under 5 eV.", "At 633 nm, depending on the polarisation, it reflects 55% across c and 57% along c, a contrast of 2 points.", "The absorption of a small sphere of it in water has no strong, clear peak between 0.5 and 5 eV, but rises to 48 μm² per μm³ by 5 eV. The sphere's plasmon needs ε₁ near −3.5 and a small ε₂.", "From 4.21 eV to 5.22 eV, ε₁ is negative for one polarisation and positive for another, and that is the widest of several such stretches. But to count as hyperbolic it has to be larger in size than ε₂ in both, and no such range is 0.05 eV wide. Within that stretch it comes nearest at 5.15 eV, where ε is −1.4 + 9.0i across c and 1.9 + 12i along c."]}, "run_times": {"this_property": ["r²SCAN single point with independent-particle optics (6 atoms, 1,024 k-points, 137 bands, k·p interpolation between the k-points, spin-polarised): 7.0 min on 4 vCPUs (Intel Xeon)."]}}